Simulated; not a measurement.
{"property": "adsorption energy beyond DFT", "adsorbate": "TiCl4", "adsorbate_name": "titanium tetrachloride", "adsorbate_formula": "Cl4Ti", "surface": "a free monolayer of MoS₂", "series": ["Adsorption of compounds of Ti on a free monolayer of MoS₂, changing the ligands", "Adsorption of the compounds MCl4 on a free monolayer of MoS₂, changing the central atom M", "Adsorption of TiCl4 on layered materials, changing the material"], "definition": "The energy of the slab with one adsorbate, less those of the relaxed clean slab and the free adsorbate, so that a negative one means binding. It has no zero-point, thermal or spin–orbit term.", "slab": "The sheet has the bulk crystal's lattice, and one atom is held so that it can't drift. Its cell has 32 S and 16 Mo, and one adsorbate on one side, which is 0.72 per nm².", "structures": "A value beyond DFT is from single points on r²SCAN+rVV10's lattice and structures, and not at its own minimum. The structure with the adsorbate is the lowest found in which it stays whole, from poses that learned potentials proposed. No atom of it is within bonding distance of the surface, and it has no ordinary hydrogen bond.", "methods": {"RPA": "Exact exchange and the RPA's correlation on PBEsol's orbitals, with PAW, cutoffs of 570 eV for the orbitals and 200 eV for the response, and the DFT code's own corrections for that cutoff and for the mesh. It takes the whole slab, without spin, in a cell 20 Å high, with the k-point (0.5, 0.5), and the free adsorbate in a box. rSE adds renormalised single excitations.", "the functionals": "Plane-wave PAW DFT, with a dipole correction and Gaussian smearing of 0.01 eV, extrapolated to none. r²SCAN+rVV10 relaxed the slabs at a cutoff of 570 eV with a shifted 2×2 mesh. rev-vdW-DF2, RPBE-D3, HSE06-D3 and ωB97M-V are self-consistent single points on those structures, at 510 eV (570 for ωB97M-V). D3 is the dftd3 library's, with zero damping for RPBE and Becke–Johnson damping for HSE06. The free adsorbate is in a box, at Γ. The DFT code's cutoffs are the middle of a smooth edge, and its single points have its search for lower electronic states. The slab's runs have no spin, and that with the adsorbate was tested for a magnetic state."}, "known_errors": {"beyond DFT": "This sort of face and adsorbate is unchecked against measurements. rSE can overshoot in bonds to a metal with an empty d shell, as it did by 0.23 eV (29%) against 13 measurements on TiO₂. In 76 adsorptions on covalent faces, mostly weak ones (with a median of 0.4 eV), correcting a cluster to CCSD(T) moved RPA+rSE by 0.03 eV (6%) on average, and the RPA alone lay 0.09 eV (17%) from the result. In tests of convergence alone, a finer mesh or a higher response cutoff moved the RPA by 0.01 eV (1%) on average.", "the functionals": "Against 9 measured energies of hydrocarbons, N₂ and CO on graphite or graphene, r²SCAN+rVV10 passed our check. It missed them by 0.01 eV on average (3% of their mean), and changes between like cases by 0.02 eV (7%). The other methods' errors in the energies were 6% in rev-vdW-DF2 and 6% in RPBE-D3. None of those adsorbates had Cl or Ti, so this case counts as unchecked. In 76 adsorptions of molecules on silicon and, less often, its oxide and nitride, mostly weak ones, the mean differences from our values corrected to CCSD(T) were 8% (0.05 eV) for r²SCAN+rVV10, 10% for rev-vdW-DF2, 12% for ωB97M-V, 15% for RPBE-D3 and 17% for HSE06-D3. In 70 random cases, two searches that were at least as thorough as this one differed by over 0.05 eV in five (by up to 1.2 eV, or about 50%), and in a sixth only one of them found a minimum with the molecule whole. So a lower structure is missed in a few per cent or more. In 25 cases, 1.3 to 2 times the area moved the energy by 0.02 eV on average (1%), and 0.19 at most. In 27 cases on nine crystalline faces, a slab half as thick again moved it by 0.01 eV on average (1%) and 0.08 at most, but on rutile TiO₂(110) the thickness moved it by up to 0.3 eV (12%)."}, "adsorption_energy_eV": {"RPA+rSE": -0.45, "RPA": -0.39, "r²SCAN+rVV10": -0.41, "rev-vdW-DF2": -0.4, "RPBE-D3": -0.48, "HSE06-D3": -0.71, "ωB97M-V": -0.51}, "agreement": "All the methods agree on the sign.", "parts_of_RPA+rSE_eV": {"without_correlation": 0.43, "RPA_correlation": -0.82, "single_excitations": -0.06}, "structure": {"about": "In Å, from the slab's nearest atom, with z along the outward normal.", "cell_ang": [[12.693, 0.0, 0.0], [-6.346, 10.992, 0.0], [0.0, 0.0, 24.0]], "adsorbate": ["Ti -1.59 2.74 3.93", "Cl -1.59 0.68 3.23", "Cl -1.59 2.74 6.10", "Cl -3.37 3.77 3.23", "Cl 0.19 3.77 3.23"], "nearest_atoms_of_the_slab": ["S 0.00 0.00 0.00", "S -3.18 0.00 0.00", "S 1.59 2.75 0.00", "S -4.77 2.75 0.00", "S 0.00 5.50 0.00", "S -3.18 5.50 0.00", "S -1.59 2.75 0.00", "S -1.59 -2.75 0.00", "S 3.17 5.50 0.00", "S -6.35 5.50 0.00"]}, "run_times": ["the RPA on PBEsol's orbitals, in the DFT code, 2 runs (48 to 53 atoms): 52 to 59 s each on one H100.", "the RPA on PBEsol's orbitals, for the free adsorbate, in the DFT code (5 atoms): 21 s on one H200."]}